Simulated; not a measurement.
{"formula": "Ta3Nb6W", "space_group": "P2_1/m", "property": "electric field gradients and quadrupole couplings", "method": {"name": "r²SCAN", "program": "dft", "known_error": "In our tests on 74 crystals, 83 quadrupole couplings of various elements lay typically 10% from the measured ones, and within 25% four times in five, though small ones can be far off."}, "notes": ["The gradients are for atoms at rest. Vzz is the tensor's principal value of largest size. A coupling is the size of eQVzz/h, for the isotope's tabulated quadrupole moment Q (Stone, IAEA, INDC(NDS)-0833, 2021). A site's number counts its element's sites in the structure's order.", "Spin–orbit coupling is left out, which can move the gradients at and beside Ta and W. In our tests it moved some heavy elements' by next to nothing, and Bi's in Bi₂Se₃ by over half.", "We haven't compared a gradient at W with measurement, so the known error doesn't cover it."], "caution": "Some of these results are doubtful; see the notes after them.", "structure": {"cell": {"a": 8.058, "b": 4.642, "c": 9.867, "beta": 105.5}, "sites": [["Ta", "2e", 0.0495, 0.25, 0.4001], ["Ta", "2e", 0.2474, 0.25, 0.0039], ["Ta", "2e", 0.8532, 0.25, 0.8004], ["Nb", "2e", 0.1562, 0.25, 0.6979], ["Nb", "2e", 0.3554, 0.25, 0.3065], ["Nb", "2e", 0.5475, 0.25, 0.8942], ["Nb", "2e", 0.6494, 0.25, 0.1966], ["Nb", "2e", 0.7429, 0.25, 0.4988], ["Nb", "2e", 0.9479, 0.25, 0.1014], ["W", "2e", 0.4506, 0.25, 0.5993]], "relaxed_in": "r²SCAN", "starting_structure": "a calculated one from the Alexandria database"}, "values": {"sites": {"Ta1": {"Vzz_1e21_V_per_m2": 2.54, "asymmetry": 0.08, "isotope": "181Ta", "quadrupole_coupling_size_MHz": 194, "highest_NQR_line_MHz": 41.6}, "Ta2": {"Vzz_1e21_V_per_m2": -1.69, "asymmetry": 0.02, "isotope": "181Ta", "quadrupole_coupling_size_MHz": 129, "highest_NQR_line_MHz": 27.7}, "Ta3": {"Vzz_1e21_V_per_m2": 0.99, "asymmetry": 0.19, "isotope": "181Ta", "quadrupole_coupling_size_MHz": 75.8, "highest_NQR_line_MHz": 16.2}, "Nb1": {"Vzz_1e21_V_per_m2": -2.05, "asymmetry": 0.19, "Vzz_axis": "at 17° to its shortest bond (to W)", "isotope": "93Nb", "quadrupole_coupling_size_MHz": 15.9, "highest_NQR_line_MHz": 2.64}, "Nb2": {"Vzz_1e21_V_per_m2": 1.89, "asymmetry": 0.2, "Vzz_axis": "along its bonds to Nb and Ta", "isotope": "93Nb", "quadrupole_coupling_size_MHz": 14.6, "highest_NQR_line_MHz": 2.42}, "Nb3": {"Vzz_1e21_V_per_m2": 1.89, "asymmetry": 0.71, "Vzz_axis": "along b", "isotope": "93Nb", "quadrupole_coupling_size_MHz": 14.6, "highest_NQR_line_MHz": 2.34}, "Nb4": {"Vzz_1e21_V_per_m2": -0.86, "asymmetry": 0.13, "Vzz_axis": "at 50° to its shortest bond (to Nb)", "isotope": "93Nb", "quadrupole_coupling_size_MHz": 6.67, "highest_NQR_line_MHz": 1.11}, "Nb5": {"Vzz_1e21_V_per_m2": 1.86, "asymmetry": 0.25, "Vzz_axis": "along its bonds to Nb and Ta", "isotope": "93Nb", "quadrupole_coupling_size_MHz": 14.4, "highest_NQR_line_MHz": 2.39}, "Nb6": {"Vzz_1e21_V_per_m2": 1.42, "asymmetry": 0.11, "Vzz_axis": "along a", "isotope": "93Nb", "quadrupole_coupling_size_MHz": 11.0, "highest_NQR_line_MHz": 1.83}, "W": {"Vzz_1e21_V_per_m2": -2.45, "asymmetry": 0.94}}}, "ground_state": {"method": "r²SCAN", "program": "dft", "energy_above_hull_meV_per_atom": 20, "magnetic_order": "none"}, "notes_on_the_results": {"notes": ["At Nb2, a coarser mesh of k-points changes the gradient by 6%.", "At Nb4, a coarser mesh of k-points changes the gradient by 7%.", "At Nb5, a coarser mesh of k-points changes the gradient by 8%.", "At Nb6, a coarser mesh of k-points changes the gradient by 5%.", "By Löwdin's projections, Nb1's d orbitals hold 4.39 electrons, and dxy + dx²−y² − (dxz + dyz)/2 − dz² is +0.01, with z along the axis of Vzz; Nb2's d orbitals hold 4.36 electrons, and dxy + dx²−y² − (dxz + dyz)/2 − dz² is −0.02, with z along the axis of Vzz; Nb3's d orbitals hold 4.39 electrons, and dxy + dx²−y² − (dxz + dyz)/2 − dz² is −0.01, with z along the axis of Vzz. These counts move charge from anions to cations, so they compare only between sites with like neighbours, and to about 0.03 electron. A positive imbalance makes Vzz more positive, but uneven p orbitals, which aren't counted, often outweigh it.", "At Ta1, Ta2, Ta3 and W, a coarser mesh of k-points may change the gradient by up to a quarter, or by 0.04 × 10²¹ V/m² where it is small.", "Where the asymmetry is near 1, Vzz's sign and axis say little."]}, "run_times": {"this_property": ["r²SCAN single point with electric field gradients, 2 runs (20 atoms): 20 s (240 k-points) and 32 s (540 k-points) on 16 vCPUs (AMD EPYC).", "r²SCAN single point (20 atoms, 240 k-points): 29 s on 16 vCPUs (AMD EPYC).", "Together these used 22 vCPU-minutes."]}}